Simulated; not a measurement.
{"formula": "Sc2Co3Al", "space_group": "R-3m", "property": "relaxed structure and formation energy", "method": {"name": "r²SCAN", "program": "dft", "known_error": "On magnetic metals in our tests, it missed measured formation enthalpies by 0.08 eV per atom and volumes by 2% on average. Its competing phases and elements may have used any of our builds. Put on one zero, their energies agreed within 0.13 meV per atom in nine of ten, but about one magnetic run in fifty ended in another state."}, "notes": ["A learned potential took the relaxation's first steps, and DFT finished it. No distortion of lower symmetry was looked for, except any that an order of spins or orbitals brings, so the crystal may be unstable against one.", "The hull is built from a list of measured and predicted phases of these elements, in the same method. Most of those were relaxed by a learned potential and then loosely by DFT, which in a few left the potential's cell as it was.", "In our tests the cohesive energies of 22 transition metals missed by 0.4 eV per atom on average, and a compound carries its elements' errors in proportion.", "The states at the Fermi level are averaged over about 0.1 eV.", "The formation energy is relative to hcp Sc (ferromagnetic in r²SCAN, unlike the real metal; the moments lower that metal by about 40 meV per Sc atom), ferromagnetic fcc Co (lower in r²SCAN than its usual form) and fcc Al.", "r²SCAN puts the magnetic metals Cr, Fe and Co too low in energy beside many of their compounds, so one that has been made can seem unstable, most of all where that element is among its competing phases. In our tests, the formation energies of CoSb, Co₂P, Zr₂Co, HfCo₂, FeGe, FeSi and Cr₃Si lay about 0.1 to 0.2 eV per atom above measured ones, but those of Pt's alloys with Cr or Fe (CrPt₃, FePt, FePt₃ and Fe₃Pt) lay about as far below.", "r²SCAN can give a metal moments that are too large, or that the real one lacks, and can choose the wrong order."], "caution": "Some of these results are doubtful; see the notes after them.", "structure": {"cell": {"a": 4.94, "c": 12.482}, "sites": [["Sc", "6c", 0, 0, 0.3817], ["Co", "9d", 0.5, 0, 0.5], ["Al", "3a", 0, 0, 0]], "relaxed_in": "r²SCAN", "before_relaxation": {"source": "a calculated one from the Materials Project", "space_group": "R-3m", "cell": {"a": 5.097, "c": 11.402}, "sites": [["Sc", "6c", 0, 0, 0.3729], ["Co", "9d", 0.5, 0, 0.5], ["Al", "3a", 0, 0, 0]]}}, "values": {"formation_energy_eV_per_atom": -0.369, "energy_above_hull_meV_per_atom": 13, "cohesive_energy_eV_per_atom": 4.67, "band_gap_eV": 0.0, "states_at_fermi_level_per_eV_per_atom": 0.59, "unenhanced_sommerfeld_coefficient_mJ_per_K2_per_mol_of_atoms": 1.4, "density_g_per_cm3": 5.55, "volume_Å3_per_atom": 14.65, "magnetic_order": "antiferromagnetic", "kind_of_order_is_decided_in_this_method": false, "net_moment_μB_per_formula_unit": 0.0, "dimensions_of_bonding": 3, "is_polar": false, "nearest_neighbours_Å": {"Co–Co": 2.47, "Co–Al": 2.52, "Sc–Co": 2.88}, "neighbours": {"Sc": "9 Co (6 at 2.88 and 3 at 3.04 Å), 3 Al at 2.92 Å and 4 Sc (1 at 2.95 and 3 at 3.10 Å)", "Co": "4 Co at 2.47 Å, 2 Al at 2.52 Å and 6 Sc (4 at 2.88 and 2 at 3.04 Å) [icosahedron]", "Al": "6 Co at 2.52 Å and 6 Sc at 2.92 Å [icosahedron]"}, "lowest_mixture_of_other_formulas": [{"formula": "ScCo2Al", "space_group": "Fm-3m", "share_of_atoms": 0.667, "formation_energy_eV_per_atom": -0.416, "structure_is_from": "the Materials Project"}, {"formula": "ScCo", "space_group": "Pm-3m", "share_of_atoms": 0.333, "formation_energy_eV_per_atom": -0.295, "structure_is_from": "the Materials Project"}], "energy_above_that_mixture_meV_per_atom": 7}, "notes_on_the_results": {"notes": ["The crystal lies 13 meV per atom above another structure of this formula, one from Alexandria in space group P6_3/mmc. That structure has a formation energy of −0.382 eV per atom and 14.6 Å³ per atom, and is listed with 12 atoms in its primitive cell. On its own mesh of k-points, that structure's gap is zero in r²SCAN.", "The magnetic order is undecided, since the lowest states are too close to rank with confidence."]}, "run_times": {"relaxation_and_ground_state": ["r²SCAN single point, 21 runs: from 6 s (6 atoms, 7×7×7 k-mesh, light settings) to 1.7 min (12 atoms, 256 k-points, spin-polarised, light settings) on 4 vCPUs, summing to 9.4 min.", "r²SCAN relaxation, 4 runs (spin-polarised): from 16 s (6 atoms, 432 k-points, 4 steps) to 41 s (12 atoms, 256 k-points, 6 steps) on 4 vCPUs, summing to 2.2 min.", "r²SCAN single point (12 atoms, 500 k-points, spin-polarised): 61 s on 16 vCPUs (Intel Xeon).", "r²SCAN single point (12 atoms, 242 k-points, spin-polarised, light settings): 11 min on 4 vCPUs (Intel Xeon Platinum 8488C).", "r²SCAN relaxation (12 atoms, 500 k-points, spin-polarised, 8 steps): 96 s on one H100 GPU.", "r²SCAN single point with band energies (12 atoms, 512 k-points, bands at 150 k-points, spin-polarised): 83 s on 4 vCPUs (Intel Xeon Platinum 8488C).", "Together these used 1.9 vCPU-hours and 96 s of an H100."]}}